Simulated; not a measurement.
{"formula": "CaB2O4", "space_group": "Pbcn", "property": "surface energy and band edges", "of": {"face": "(1 0 1)", "termination": "half a plane of O, with BO at 0.36 Å, O at 0.80 Å, BO at 1.00 Å, 2 Ca at 1.39 Å, BO at 1.78 Å, O at 1.97 Å, BO at 2.41 Å and 2 O at 2.75 Å beneath it as cut"}, "method": {"name": "r²SCAN on a slab, with HSE06 for the band edges that are marked so", "program": "dft", "known_error": "In our tests on ten faces, ionisation energies were on average 0.4 eV off in HSE06 and 0.8 in r²SCAN, and up to 1.1 and 1.7 too low (MgO), and seven faces' affinities 0.3 and 0.4 eV off on average, and up to 0.9 and 1.2; the surface energy is untested."}, "notes": ["The band edges are the crystal's own, and leave out the face's states in the gap.", "The cut leaves half of one plane on each side, and a face that ends in a whole plane can have very different values.", "The cut breaks 14.2 Ca–O (2.33 to 2.73 Å) bonds per nm², for the two new faces together.", "The slab is bare and stoichiometric. A learned potential (PET-OMat) chose its cut and starting positions, from which r²SCAN relaxed it, with its middle held. A reconstruction may have been missed.", "The remaining notes are on the crystal's structure and ground state.", "A real form can lie above another if it is made at high pressure or temperature. DFT can also misrank two forms, as r²SCAN puts rutile above anatase, and hcp Co above bcc.", "The gap in r²SCAN is typically 20 to 30% too narrow, by our tests."], "caution": "The crystal's structure or ground state is in some doubt; see the notes after the results.", "values": {"surface_energy_J_per_m2": 0.66, "ionisation_energy_eV": 7.31, "electron_affinity_eV": 1.35, "ionisation_energy_hse06_eV": 8.18, "electron_affinity_hse06_eV": 1.05, "gap_at_face_eV": 4.42, "filled_surface_states_above_valence_top_eV": 1.12, "empty_surface_states_below_conduction_bottom_eV": 0.42, "tensile_surface_stress_averaged_over_directions_N_per_m": 0.0, "outer_atoms_move_out_from_slab_middle_A": {"O": -0.42}}, "structure": {"cell": {"a": 11.601, "b": 4.284, "c": 6.19}, "sites": [["Ca", "4c", 0, 0.2258, 0.25], ["B", "8d", 0.1924, 0.3287, 0.6263], ["O", "8d", 0.0864, 0.2278, 0.5906], ["O", "8d", 0.2079, 0.3482, 0.1493]], "relaxed_in": "r²SCAN", "starting_structure": "a measured one from the Crystallography Open Database", "slab": {"atoms": 84, "thickness_A": 16.4, "surface_cell": {"a": 4.28, "b": 13.15, "gamma": 90.0}}}, "ground_state": {"method": "r²SCAN", "program": "dft", "energy_above_hull_meV_per_atom": 22, "magnetic_order": "none"}, "notes_on_the_results": {"notes": ["The remaining notes are on the crystal's structure and ground state.", "The crystal lies 22 meV per atom above another structure of this formula, a measured one (COD 9009534) in space group Pccn."]}, "run_times": {"this_property": ["The learned potential PET-OMat, first guess at the structure, which DFT may not use (28 atoms): 11 s on 4 vCPUs (AMD EPYC).", "The learned potential PET-OMat, screening and relaxations of candidate slabs, 4 runs: from 4.7 min (at most 200 atoms, 1 face) to 20 min (at most 128 atoms, 13 faces) on 16 vCPUs, summing to 37 min.", "r²SCAN relaxation in a fixed cell (56 atoms, 8 k-points, cell with vacuum, 7 steps): 25 s on 16 vCPUs (AMD EPYC).", "r²SCAN single point, 3 runs: from 8 s (28 atoms, 45 k-points) to 32 s (56 atoms, 10 k-points, cell with vacuum) on 4 vCPUs, summing to 57 s.", "r²SCAN relaxation in a fixed cell, 5 runs (cell with vacuum): from 29 s (84 atoms, 8 k-points, 5 steps) to 93 s (168 atoms, 4 k-points, 7 steps) on 16 vCPUs (AMD EPYC), summing to 4.2 min.", "r²SCAN single point, 6 runs (cell with vacuum): from 11 s (56 atoms, 6 k-points) to 51 s (168 atoms, 5 k-points) on 16 vCPUs (AMD EPYC), summing to 2.8 min.", "r²SCAN single point, 2 runs: 13 s (28 atoms, 50 k-points) and 16 s (56 atoms, 3 k-points, cell with vacuum) on 4 vCPUs (AMD EPYC).", "r²SCAN single point with band energies, 3 runs (cell with vacuum): from 41 s (84 atoms, 10 k-points, bands at 21 k-points) to 2.5 min (168 atoms, 5 k-points, bands at 16 k-points) on 16 vCPUs (AMD EPYC), summing to 4.3 min.", "r²SCAN single point with band energies, 2 runs (28 atoms, 30 k-points, bands at 1 k-point): 11 to 12 s each on 4 vCPUs (AMD EPYC).", "HSE06 single point with band energies (28 atoms, 30 k-points, bands at 2 k-points): 24 s on 16 vCPUs (AMD EPYC).", "HSE06 single point, 2 runs (56 atoms, cell with vacuum): 39 s (3 k-points) and 46 s (6 k-points) on 16 vCPUs (AMD EPYC).", "Together these used 14 vCPU-hours.", "These runs were for 3 cuts of its faces together."]}}